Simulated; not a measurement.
{"material": "amorphous TiO₂ on InP", "family": "amorphous insulators on silicon, germanium and other cubic channels", "design": {"channel": "InP", "host": "Ti", "guest": null, "share": 0.1, "nitrogen": 0}, "what": "one periodic stack of amorphous TiO₂ and InP(001), with two interfaces", "formula": "In48Ti48O108P40", "method": "A stack is periodic, with two abrupt interfaces on InP(001), and has no native oxide, interlayer, hydrogen or fixed charge. Both of the channel's faces end in In. The insulator has just enough extra anions to take the electrons of the faces' cut bonds. The insulator was melted and quenched between the faces by the learned potential PET-MAD, with every mass set to 25 u, under restraints that keep the channel whole, its back bonds free of anions, the anions apart and the film unpolarised. Then r²SCAN relaxed it for up to about eight steps at one k-point, with the channel's inner planes held, and lined up the two sides by the potentials at their atoms. The insulator's edges are medians over 6 cells of the glass alone, which PET-MAD quenched and r²SCAN relaxed. They are from PBE0 with 1/ε∞ of exact exchange, in one snapshot of PET-MAD's zero-point and 300 K vibrations. The channel's edges are HSE06's at r²SCAN's lattice, with the valence edge raised as spin–orbit coupling raises r²SCAN's. The code is our DFT code, but for the channel's lattice and spin–orbit shift and the glass's ε∞, which are VASP's.", "check_against_measurements": {"summary": "This method failed its check, against internal photoemission from one group on 12 channels and photoemission from seven groups on silicon. Between channels, a change in the insulator's conduction edge over the channel's valence edge was 0.68 eV off (root mean square), where 0.5 was allowed and predicting no change gives 0.70. A change of insulator was 0.69 eV off for electrons, against 0.64, and 0.87 for holes, against 0.92. Without silica, both were about twice as far off as predicting no change. Against internal photoemission, the conduction edges of insulators other than silica lay 0.5 eV too low on silicon, on average, and 0.5 eV too high on germanium. Barriers for holes were 0.7 eV too high on average, and Al₂O₃'s and HfO₂'s on silicon 0.9 to 2.3 eV too high. Nine of the alloy channels weren't compared, SiGe among them. The channel's gap, which the barrier for electrons subtracts, is unchecked, as are the density, the permittivity and the bonds.", "properties": {}}, "caveats": ["The potential feels no long-range field, and it sets where the ions near the interface end up, and so the interface's dipole. Melting eight pairs again in r²SCAN moved their mean barriers by up to 0.7 eV, and the standard errors leave that out.", "A stack has a gap if r²SCAN gives it over 0.3 eV at its one k-point. The others are averaged in, and the mean is unsound if they are the majority.", "By our own rule, a cell is partly crystallised if its cations' strongest Bragg peak is over half a perfect crystal's. Glassy ones have 0.15 to 0.4 of it, and some lie between.", "The hybrid's gaps of these glasses can miss those of real films by about 2 eV either way. Silica's is 9.9 eV against a measured 8.9 (Afanas'ev and Stesmans, 2000)."], "this_stack": {"electron_barrier_ev": 1.082, "hole_barrier_ev": 2.249, "r2scan_gap_at_one_k_point_ev": 1.58}, "mean_of_all_stacks": {"electron_barrier_ev": 1.277, "hole_barrier_ev": 2.055, "percent_with_a_gap": 100.0}, "partly_crystallised": false, "strongest_bragg_peak_of_the_cations": 0.261, "mean_atom_of_the_channel_faces": {"bonds_to_insulator_anions": 2.625, "bonds_to_insulator_cations": 0.375, "bonds_along_the_face": 0.0, "share_with_under_four_bonds": 0.0}, "largest_force_left_ev_angstrom": 0.116, "quench_ps": 13.8, "structure_from_learned_potential": {"lattice_angstrom": [[11.81, 0.0, 0.0], [0.0, 11.81, 0.0], [0.0, 0.0, 32.173]], "sites_fractional": [["In", 0.9799, 0.9799, 0.4459], ["In", 0.2537, 0.2747, 0.4658], ["In", 0.9915, 0.5132, 0.4704], ["In", 0.2444, 0.734, 0.4547], ["In", 0.5409, 0.0251, 0.464], ["In", 0.7488, 0.2873, 0.4767], ["In", 0.5026, 0.4946, 0.45], ["In", 0.7383, 0.7298, 0.4533], ["P", 0.1149, 0.3828, 0.4196], ["P", 0.3784, 0.1305, 0.4216], ["P", 0.1318, 0.8711, 0.4086], ["P", 0.3764, 0.6241, 0.4085], ["P", 0.6351, 0.364, 0.4121], ["P", 0.8614, 0.1361, 0.4148], ["P", 0.6276, 0.8792, 0.4134], ["P", 0.8779, 0.6166, 0.4113], ["In", 0.997, 0.2479, 0.3696], ["In", 0.2569, 0.0071, 0.369], ["In", 0.9985, 0.7468, 0.3666], ["In", 0.243, 0.4956, 0.3675], ["In", 0.4983, 0.2465, 0.3687], ["In", 0.7534, 0.0043, 0.3672], ["In", 0.5029, 0.7559, 0.3665], ["In", 0.75, 0.4969, 0.3666], ["P", 0.125, 0.125, 0.3212], ["P", 0.375, 0.375, 0.3212], ["P", 0.125, 0.625, 0.3212], ["P", 0.375, 0.875, 0.3212], ["P", 0.625, 0.125, 0.3212], ["P", 0.875, 0.375, 0.3212], ["P", 0.625, 0.625, 0.3212], ["P", 0.875, 0.875, 0.3212], ["In", 0.0, 0.0, 0.2753], ["In", 0.25, 0.25, 0.2753], ["In", 0.0, 0.5, 0.2753], ["In", 0.25, 0.75, 0.2753], ["In", 0.5, 0.0, 0.2753], ["In", 0.75, 0.25, 0.2753], ["In", 0.5, 0.5, 0.2753], ["In", 0.75, 0.75, 0.2753], ["P", 0.125, 0.375, 0.2294], ["P", 0.375, 0.125, 0.2294], ["P", 0.125, 0.875, 0.2294], ["P", 0.375, 0.625, 0.2294], ["P", 0.625, 0.375, 0.2294], ["P", 0.875, 0.125, 0.2294], ["P", 0.625, 0.875, 0.2294], ["P", 0.875, 0.625, 0.2294], ["In", 0.0, 0.25, 0.1835], ["In", 0.25, 0.0, 0.1835], ["In", 0.0, 0.75, 0.1835], ["In", 0.25, 0.5, 0.1835], ["In", 0.5, 0.25, 0.1835], ["In", 0.75, 0.0, 0.1835], ["In", 0.5, 0.75, 0.1835], ["In", 0.75, 0.5, 0.1835], ["P", 0.125, 0.125, 0.1377], ["P", 0.375, 0.375, 0.1377], ["P", 0.125, 0.625, 0.1377], ["P", 0.375, 0.875, 0.1377], ["P", 0.625, 0.125, 0.1377], ["P", 0.875, 0.375, 0.1377], ["P", 0.625, 0.625, 0.1377], ["P", 0.875, 0.875, 0.1377], ["In", 0.0006, 0.001, 0.09], ["In", 0.2459, 0.2499, 0.0911], ["In", 0.9958, 0.503, 0.0911], ["In", 0.2481, 0.751, 0.0928], ["In", 0.5081, 0.9935, 0.0913], ["In", 0.7544, 0.2457, 0.0918], ["In", 0.4969, 0.5034, 0.0937], ["In", 0.7557, 0.7481, 0.0887], ["P", 0.1091, 0.3687, 0.0453], ["P", 0.3804, 0.1222, 0.0481], ["P", 0.1394, 0.8839, 0.046], ["P", 0.3643, 0.6172, 0.0471], ["P", 0.6383, 0.3925, 0.0524], ["P", 0.8706, 0.1184, 0.0438], ["P", 0.6324, 0.8746, 0.0411], ["P", 0.8812, 0.6239, 0.04], ["In", 0.97, 0.2628, 0.9942], ["In", 0.2763, 0.0004, 0.9961], ["In", 0.033, 0.745, 0.0017], ["In", 0.2553, 0.4673, 0.0032], ["In", 0.5179, 0.2552, 0.0141], ["In", 0.7543, 0.0013, 0.9888], ["In", 0.4893, 0.7453, 0.0051], ["In", 0.7347, 0.5117, 0.9927], ["O", 0.4158, 0.686, 0.9416], ["Ti", 0.116, 0.6983, 0.5314], ["O", 0.3566, 0.6444, 0.7427], ["O", 0.778, 0.4026, 0.8487], ["Ti", 0.5715, 0.7499, 0.8229], ["Ti", 0.4484, 0.3832, 0.9329], ["O", 0.0855, 0.6693, 0.4757], ["O", 0.7189, 0.5284, 0.5788], ["O", 0.1315, 0.8681, 0.6086], ["O", 0.0097, 0.6493, 0.6373], ["O", 0.2532, 0.9757, 0.6625], ["Ti", 0.1705, 0.1662, 0.8278], ["O", 0.0981, 0.0651, 0.5745], ["O", 0.8382, 0.0047, 0.767], ["O", 0.5514, 0.7787, 0.8921], ["Ti", 0.471, 0.5348, 0.7627], ["O", 0.1693, 0.9389, 0.9494], ["Ti", 0.719, 0.255, 0.9481], ["Ti", 0.5559, 0.3813, 0.6823], ["Ti", 0.2514, 0.5261, 0.7092], ["O", 0.1997, 0.6576, 0.5816], ["Ti", 0.7702, 0.5442, 0.8724], ["O", 0.4093, 0.2679, 0.7734], ["O", 0.4141, 0.891, 0.9721], ["Ti", 0.8386, 0.8325, 0.53], ["O", 0.8792, 0.2015, 0.515], ["Ti", 0.2641, 0.646, 0.9257], ["O", 0.6234, 0.5993, 0.4788], ["O", 0.2879, 0.1349, 0.9411], ["O", 0.8555, 0.8512, 0.5941], ["Ti", 0.3998, 0.333, 0.8347], ["Ti", 0.953, 0.9587, 0.802], ["O", 0.6113, 0.997, 0.7305], ["O", 0.9761, 0.4442, 0.6877], ["O", 0.2666, 0.4814, 0.937], ["O", 0.564, 0.3166, 0.8263], ["Ti", 0.8935, 0.8186, 0.9034], ["Ti", 0.6254, 0.0769, 0.6817], ["O", 0.7188, 0.5329, 0.9237], ["O", 0.0002, 0.5953, 0.8181], ["O", 0.8718, 0.6708, 0.8822], ["O", 0.4231, 0.7896, 0.817], ["O", 0.6745, 0.3485, 0.6469], ["O", 0.9579, 0.0125, 0.6362], ["Ti", 0.1283, 0.1467, 0.9316], ["O", 0.4921, 0.5277, 0.5578], ["O", 0.2702, 0.17, 0.6192], ["O", 0.3012, 0.4382, 0.5595], ["O", 0.8559, 0.1671, 0.9393], ["Ti", 0.0395, 0.6262, 0.8708], ["O", 0.6486, 0.8796, 0.8091], ["Ti", 0.779, 0.2434, 0.6295], ["O", 0.224, 0.0374, 0.8724], ["O", 0.2396, 0.6153, 0.6631], ["O", 0.5487, 0.5261, 0.6636], ["O", 0.4499, 0.9148, 0.4996], ["O", 0.8208, 0.3577, 0.9757], ["O", 0.0835, 0.0862, 0.483], ["Ti", 0.9399, 0.0823, 0.6837], ["Ti", 0.687, 0.0057, 0.7784], ["O", 0.0716, 0.5208, 0.5321], ["O", 0.0467, 0.7955, 0.8857], ["O", 0.6492, 0.1505, 0.9819], ["Ti", 0.3517, 0.6062, 0.5568], ["Ti", 0.759, 0.8396, 0.6383], ["O", 0.9558, 0.6673, 0.7278], ["Ti", 0.9999, 0.9321, 0.5876], ["O", 0.9209, 0.0077, 0.5413], ["O", 0.5805, 0.4191, 0.7436], ["O", 0.8883, 0.9274, 0.8527], ["O", 0.6691, 0.2256, 0.8952], ["O", 0.4682, 0.2608, 0.5711], ["O", 0.1433, 0.554, 0.7471], ["O", 0.648, 0.6253, 0.8572], ["O", 0.4338, 0.2684, 0.8949], ["O", 0.8303, 0.453, 0.4956], ["O", 0.0239, 0.0397, 0.9028], ["Ti", 0.7679, 0.0805, 0.5369], ["Ti", 0.4184, 0.208, 0.6213], ["Ti", 0.5611, 0.2712, 0.7663], ["O", 0.9214, 0.7915, 0.9556], ["Ti", 0.3594, 0.8675, 0.5392], ["O", 0.857, 0.8348, 0.6838], ["O", 0.6635, 0.1581, 0.7935], ["O", 0.4196, 0.4792, 0.8087], ["O", 0.4309, 0.3224, 0.6578], ["Ti", 0.3206, 0.7709, 0.7748], ["O", 0.785, 0.1425, 0.6766], ["O", 0.1072, 0.3083, 0.9438], ["O", 0.4001, 0.3724, 0.4858], ["O", 0.1634, 0.6721, 0.965], ["O", 0.486, 0.5081, 0.9029], ["O", 0.3062, 0.6217, 0.5059], ["O", 0.7385, 0.1545, 0.585], ["Ti", 0.9849, 0.8306, 0.7144], ["Ti", 0.7138, 0.2598, 0.8444], ["O", 0.0364, 0.1943, 0.6845], ["O", 0.3873, 0.3561, 0.9858], ["O", 0.1156, 0.3823, 0.6114], ["O", 0.3389, 0.9858, 0.5755], ["O", 0.1179, 0.2416, 0.8727], ["O", 0.071, 0.0556, 0.8081], ["O", 0.6594, 0.7268, 0.627], ["O", 0.1872, 0.3705, 0.6976], ["Ti", 0.6667, 0.5749, 0.6298], ["O", 0.0844, 0.124, 0.9827], ["Ti", 0.1534, 0.4066, 0.5578], ["O", 0.1884, 0.7323, 0.7971], ["O", 0.2875, 0.9024, 0.7473], ["O", 0.1813, 0.2699, 0.7843], ["Ti", 0.0538, 0.3371, 0.6598], ["O", 0.5886, 0.3561, 0.9559], ["O", 0.9966, 0.8265, 0.7753], ["O", 0.3691, 0.436, 0.7267], ["O", 0.2843, 0.8107, 0.8976], ["O", 0.2597, 0.1378, 0.7222], ["O", 0.0351, 0.9899, 0.7185], ["O", 0.7179, 0.9338, 0.5357], ["O", 0.8362, 0.1557, 0.8494], ["O", 0.0025, 0.7924, 0.5462], ["O", 0.1918, 0.6172, 0.8766], ["O", 0.6224, 0.3881, 0.5154], ["Ti", 0.7115, 0.5294, 0.5221], ["O", 0.5862, 0.2214, 0.7129], ["Ti", 0.2694, 0.2825, 0.7385], ["Ti", 0.4265, 0.8519, 0.9159], ["O", 0.5697, 0.653, 0.7798], ["O", 0.0244, 0.4845, 0.8936], ["Ti", 0.5711, 0.6292, 0.9168], ["O", 0.7838, 0.5717, 0.6664], ["O", 0.5089, 0.1043, 0.6471], ["O", 0.9164, 0.2932, 0.6269], ["Ti", 0.9281, 0.5845, 0.6798], ["Ti", 0.0642, 0.6614, 0.7742], ["O", 0.2215, 0.821, 0.515], ["Ti", 0.1463, 0.7139, 0.6354], ["Ti", 0.3625, 0.1177, 0.8906], ["O", 0.3324, 0.1789, 0.8363], ["O", 0.1137, 0.7968, 0.6893], ["Ti", 0.0273, 0.1449, 0.5273], ["O", 0.6644, 0.1287, 0.4946], ["O", 0.274, 0.3917, 0.8613], ["O", 0.4111, 0.7484, 0.5683], ["Ti", 0.4711, 0.3847, 0.5383], ["O", 0.4521, 0.9979, 0.8957], ["O", 0.678, 0.9609, 0.6485], ["O", 0.7822, 0.6918, 0.5193], ["Ti", 0.1533, 0.3962, 0.8986], ["Ti", 0.2061, 0.9934, 0.7133], ["O", 0.1366, 0.2759, 0.524], ["Ti", 0.8738, 0.0693, 0.8942], ["O", 0.8713, 0.8634, 0.4751], ["Ti", 0.1562, 0.9114, 0.8974], ["Ti", 0.2256, 0.0249, 0.6082], ["O", 0.7952, 0.9502, 0.925], ["O", 0.6101, 0.6399, 0.9742]]}, "structure_after_r2scan": {"lattice_angstrom": [[11.81, 0.0, 0.0], [0.0, 11.81, 0.0], [0.0, 0.0, 32.173]], "sites_fractional": [["In", 0.9796, 0.9818, 0.4459], ["In", 0.2537, 0.2735, 0.466], ["In", 0.9931, 0.5132, 0.469], ["In", 0.2447, 0.738, 0.4546], ["In", 0.5417, 0.0251, 0.4642], ["In", 0.751, 0.2859, 0.4742], ["In", 0.5027, 0.4933, 0.4507], ["In", 0.7387, 0.7298, 0.4527], ["P", 0.1165, 0.3814, 0.4195], ["P", 0.379, 0.1306, 0.4222], ["P", 0.1313, 0.8736, 0.4088], ["P", 0.3768, 0.6246, 0.4097], ["P", 0.6338, 0.3648, 0.4116], ["P", 0.8606, 0.1371, 0.4149], ["P", 0.6268, 0.8796, 0.4137], ["P", 0.8785, 0.6172, 0.411], ["In", 0.9977, 0.2478, 0.3696], ["In", 0.2577, 0.008, 0.369], ["In", 0.9993, 0.7477, 0.3666], ["In", 0.2438, 0.4962, 0.3679], ["In", 0.4977, 0.2462, 0.3686], ["In", 0.7527, 0.0041, 0.3672], ["In", 0.5025, 0.7553, 0.3666], ["In", 0.7501, 0.4974, 0.3665], ["P", 0.125, 0.125, 0.3212], ["P", 0.375, 0.375, 0.3212], ["P", 0.125, 0.625, 0.3212], ["P", 0.375, 0.875, 0.3212], ["P", 0.625, 0.125, 0.3212], ["P", 0.875, 0.375, 0.3212], ["P", 0.625, 0.625, 0.3212], ["P", 0.875, 0.875, 0.3212], ["In", 0.0, 0.0, 0.2753], ["In", 0.25, 0.25, 0.2753], ["In", 0.0, 0.5, 0.2753], ["In", 0.25, 0.75, 0.2753], ["In", 0.5, 0.0, 0.2753], ["In", 0.75, 0.25, 0.2753], ["In", 0.5, 0.5, 0.2753], ["In", 0.75, 0.75, 0.2753], ["P", 0.125, 0.375, 0.2294], ["P", 0.375, 0.125, 0.2294], ["P", 0.125, 0.875, 0.2294], ["P", 0.375, 0.625, 0.2294], ["P", 0.625, 0.375, 0.2294], ["P", 0.875, 0.125, 0.2294], ["P", 0.625, 0.875, 0.2294], ["P", 0.875, 0.625, 0.2294], ["In", 0.0, 0.25, 0.1835], ["In", 0.25, 0.0, 0.1835], ["In", 0.0, 0.75, 0.1835], ["In", 0.25, 0.5, 0.1835], ["In", 0.5, 0.25, 0.1835], ["In", 0.75, 0.0, 0.1835], ["In", 0.5, 0.75, 0.1835], ["In", 0.75, 0.5, 0.1835], ["P", 0.125, 0.125, 0.1377], ["P", 0.375, 0.375, 0.1377], ["P", 0.125, 0.625, 0.1377], ["P", 0.375, 0.875, 0.1377], ["P", 0.625, 0.125, 0.1377], ["P", 0.875, 0.375, 0.1377], ["P", 0.625, 0.625, 0.1377], ["P", 0.875, 0.875, 0.1377], ["In", 0.0022, 0.9989, 0.0911], ["In", 0.2451, 0.2509, 0.091], ["In", 0.9949, 0.5045, 0.0911], ["In", 0.2498, 0.749, 0.0922], ["In", 0.5067, 0.9942, 0.091], ["In", 0.7516, 0.248, 0.0922], ["In", 0.4942, 0.5055, 0.0932], ["In", 0.7541, 0.7492, 0.0887], ["P", 0.1051, 0.3673, 0.0449], ["P", 0.3796, 0.1239, 0.0473], ["P", 0.1422, 0.8868, 0.0463], ["P", 0.3596, 0.6131, 0.0447], ["P", 0.6376, 0.396, 0.0518], ["P", 0.8638, 0.11, 0.0458], ["P", 0.6288, 0.8734, 0.04], ["P", 0.8809, 0.6266, 0.0394], ["In", 0.9581, 0.2555, 0.9995], ["In", 0.275, 0.0039, 0.9949], ["In", 0.0336, 0.7498, 0.0024], ["In", 0.2483, 0.4603, 0.9993], ["In", 0.5182, 0.2568, 0.0139], ["In", 0.7509, 0.9994, 0.9887], ["In", 0.4851, 0.7445, 0.0033], ["In", 0.7339, 0.5156, 0.9924], ["O", 0.4163, 0.6905, 0.9396], ["Ti", 0.1183, 0.6957, 0.5304], ["O", 0.3575, 0.6612, 0.7426], ["O", 0.7825, 0.4059, 0.8483], ["Ti", 0.566, 0.7625, 0.8238], ["Ti", 0.448, 0.3869, 0.9327], ["O", 0.0857, 0.67, 0.475], ["O", 0.7212, 0.5248, 0.5779], ["O", 0.1342, 0.8683, 0.6071], ["O", 0.0173, 0.6363, 0.6386], ["O", 0.2356, 0.9904, 0.6638], ["Ti", 0.1722, 0.177, 0.8271], ["O", 0.102, 0.065, 0.5724], ["O", 0.8343, 0.0073, 0.7698], ["O", 0.5419, 0.7782, 0.8874], ["Ti", 0.4754, 0.5479, 0.7637], ["O", 0.1666, 0.9363, 0.9501], ["Ti", 0.7195, 0.2582, 0.9486], ["Ti", 0.5665, 0.3848, 0.6829], ["Ti", 0.2595, 0.5478, 0.7102], ["O", 0.1965, 0.6562, 0.5815], ["Ti", 0.774, 0.5476, 0.8727], ["O", 0.417, 0.2817, 0.7746], ["O", 0.4101, 0.8932, 0.9699], ["Ti", 0.8413, 0.8313, 0.5289], ["O", 0.8803, 0.2033, 0.5146], ["Ti", 0.2629, 0.6552, 0.9255], ["O", 0.6259, 0.5982, 0.478], ["O", 0.2895, 0.1379, 0.9394], ["O", 0.8572, 0.8579, 0.5927], ["Ti", 0.4086, 0.3408, 0.8347], ["Ti", 0.955, 0.9683, 0.8026], ["O", 0.609, 0.9992, 0.7325], ["O", 0.979, 0.4324, 0.6893], ["O", 0.2824, 0.4928, 0.9352], ["O", 0.5706, 0.3238, 0.827], ["Ti", 0.8949, 0.8265, 0.905], ["Ti", 0.6235, 0.0759, 0.6833], ["O", 0.7207, 0.532, 0.9232], ["O", 0.9961, 0.6089, 0.817], ["O", 0.8724, 0.6778, 0.8846], ["O", 0.4214, 0.8117, 0.812], ["O", 0.6845, 0.3457, 0.6474], ["O", 0.9633, 0.0128, 0.6342], ["Ti", 0.1354, 0.175, 0.9301], ["O", 0.4894, 0.5297, 0.5549], ["O", 0.2726, 0.1786, 0.6177], ["O", 0.2975, 0.4381, 0.5619], ["O", 0.8624, 0.1763, 0.9403], ["Ti", 0.0324, 0.6306, 0.8709], ["O", 0.6489, 0.8884, 0.8126], ["Ti", 0.7821, 0.2351, 0.6314], ["O", 0.2262, 0.0438, 0.87], ["O", 0.2515, 0.6305, 0.6624], ["O", 0.5599, 0.5277, 0.6621], ["O", 0.448, 0.9169, 0.5], ["O", 0.8188, 0.3594, 0.9773], ["O", 0.0853, 0.0929, 0.4809], ["Ti", 0.9515, 0.1044, 0.6758], ["Ti", 0.6852, 0.0121, 0.7804], ["O", 0.0712, 0.5208, 0.5314], ["O", 0.0485, 0.7997, 0.8876], ["O", 0.6513, 0.1513, 0.9815], ["Ti", 0.3475, 0.6052, 0.5568], ["Ti", 0.7587, 0.846, 0.6368], ["O", 0.951, 0.6742, 0.7281], ["Ti", 0.0048, 0.9305, 0.5849], ["O", 0.9244, 0.009, 0.5386], ["O", 0.5847, 0.4291, 0.7433], ["O", 0.8989, 0.935, 0.854], ["O", 0.675, 0.2242, 0.8951], ["O", 0.4752, 0.2654, 0.5739], ["O", 0.1417, 0.5701, 0.7439], ["O", 0.6537, 0.6303, 0.8571], ["O", 0.4353, 0.2733, 0.8942], ["O", 0.8316, 0.4515, 0.4943], ["O", 0.0312, 0.055, 0.9035], ["Ti", 0.7706, 0.0809, 0.5361], ["Ti", 0.42, 0.2174, 0.6236], ["Ti", 0.5689, 0.2822, 0.7672], ["O", 0.9211, 0.8041, 0.9576], ["Ti", 0.3583, 0.8693, 0.5398], ["O", 0.8508, 0.8364, 0.6823], ["O", 0.6666, 0.1647, 0.7948], ["O", 0.4306, 0.4912, 0.8101], ["O", 0.4364, 0.3312, 0.6608], ["Ti", 0.314, 0.7936, 0.7718], ["O", 0.7816, 0.1349, 0.6766], ["O", 0.1361, 0.3335, 0.9414], ["O", 0.3992, 0.3714, 0.4867], ["O", 0.1622, 0.6734, 0.9652], ["O", 0.4911, 0.5088, 0.901], ["O", 0.2952, 0.6195, 0.5067], ["O", 0.7444, 0.1522, 0.5859], ["Ti", 0.9795, 0.8428, 0.7125], ["Ti", 0.7216, 0.2629, 0.8449], ["O", 0.0846, 0.1841, 0.6856], ["O", 0.3859, 0.3534, 0.9846], ["O", 0.1031, 0.3799, 0.6114], ["O", 0.3406, 0.9848, 0.5778], ["O", 0.1186, 0.2564, 0.8707], ["O", 0.0721, 0.0679, 0.8061], ["O", 0.6675, 0.7273, 0.6253], ["O", 0.1992, 0.3851, 0.6963], ["Ti", 0.6781, 0.5762, 0.6291], ["O", 0.0895, 0.1444, 0.9803], ["Ti", 0.1505, 0.4074, 0.5585], ["O", 0.1888, 0.743, 0.796], ["O", 0.2638, 0.9246, 0.746], ["O", 0.1866, 0.2771, 0.7821], ["Ti", 0.0743, 0.3337, 0.6637], ["O", 0.5885, 0.3572, 0.9553], ["O", 0.9978, 0.8377, 0.7739], ["O", 0.3714, 0.452, 0.7294], ["O", 0.2799, 0.8145, 0.896], ["O", 0.2886, 0.1581, 0.7198], ["O", 0.023, 0.0018, 0.716], ["O", 0.7208, 0.9352, 0.5338], ["O", 0.8455, 0.1618, 0.8487], ["O", 0.004, 0.7935, 0.5452], ["O", 0.1857, 0.6063, 0.8782], ["O", 0.6222, 0.3886, 0.5143], ["Ti", 0.7143, 0.5279, 0.5208], ["O", 0.594, 0.2279, 0.7144], ["Ti", 0.2811, 0.2992, 0.7386], ["Ti", 0.4216, 0.8556, 0.914], ["O", 0.5715, 0.6653, 0.7803], ["O", 0.0133, 0.4878, 0.89], ["Ti", 0.5719, 0.631, 0.9145], ["O", 0.7955, 0.5683, 0.6654], ["O", 0.5064, 0.1113, 0.6494], ["O", 0.9316, 0.2487, 0.639], ["Ti", 0.9377, 0.5776, 0.6823], ["Ti", 0.0605, 0.6759, 0.7733], ["O", 0.2215, 0.8228, 0.5149], ["Ti", 0.1462, 0.7168, 0.6355], ["Ti", 0.3634, 0.1211, 0.8885], ["O", 0.3346, 0.1879, 0.8353], ["O", 0.1025, 0.7991, 0.6866], ["Ti", 0.0284, 0.1468, 0.5259], ["O", 0.6663, 0.1296, 0.4944], ["O", 0.2795, 0.4016, 0.8582], ["O", 0.4093, 0.7468, 0.5668], ["Ti", 0.4744, 0.3848, 0.5381], ["O", 0.4519, 0.0002, 0.8932], ["O", 0.6681, 0.9612, 0.6485], ["O", 0.7841, 0.6909, 0.5187], ["Ti", 0.1616, 0.4213, 0.8944], ["Ti", 0.1949, 0.0327, 0.7131], ["O", 0.1374, 0.2781, 0.5242], ["Ti", 0.8799, 0.0796, 0.895], ["O", 0.8737, 0.8605, 0.4742], ["Ti", 0.151, 0.9231, 0.8978], ["Ti", 0.2259, 0.0329, 0.6082], ["O", 0.7982, 0.9593, 0.9245], ["O", 0.6101, 0.6444, 0.9715]]}, "definitions": "The barrier for holes is the channel's valence edge less the insulator's, and that for electrons is the insulator's conduction edge less the channel's. By our own rule, the glass's valence edge passes over one filled level for every 20 anions, which in oxides usually puts it 0.2 to 0.7 eV under the highest, and with nitrogen can put it further. Its conduction edge passes over up to as many empty levels that are spread over fewer than ten atoms.", "run_times": ["r²SCAN and HSE06 on the channel's crystal in our DFT code (8 atoms): 28 s on 16 vCPUs (AMD EPYC).", "melt, quench and vibrations of the glass with PET-MAD, 6 runs (105 atoms): 1,273 to 3,228 s each on 4 vCPUs (AMD EPYC, Intel Xeon).", "r²SCAN relaxation of the glass in our DFT code, 6 runs (105 atoms): 143 to 1,404 s each on 16 vCPUs (AMD EPYC, Intel Xeon).", "levels of the glass in our DFT code, once with HSE06 and twice with dielectric-dependent PBE0, 6 runs (105 atoms): 282 to 732 s each on 16 vCPUs (AMD EPYC).", "melt and quench of the insulator on the channel with PET-MAD, 10 runs (244 atoms): 1,035 to 1,483 s each on 16 vCPUs (AMD EPYC).", "r²SCAN relaxation of the stack in our DFT code, 10 runs (244 atoms): 251 to 513 s each on 16 vCPUs (AMD EPYC, Intel Xeon)."]}